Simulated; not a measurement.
{"formula": "Nd3S2Br5", "space_group": "Pnma", "property": "infrared spectrum", "method": {"name": "r²SCAN+rVV10, from the harmonic vibrations at Γ and the Born charges, with the response to a field in r²SCAN", "program": "our DFT code", "known_error": "In our tests of r²SCAN on 200 measured infrared and Raman lines of 41 crystals, half of the frequencies were within 1.6% and nine in ten within 7%, soft ones worst, but no intensity was compared with a measurement; none of those tests used our PAW files with 4f in the core."}, "notes": ["By symmetry, the optical modes are 16Ag + 14B1g + 16B2g + 14B3g, seen in Raman spectra alone; 15B1u + 13B2u + 15B3u, seen in infrared spectra alone; and 14Au, seen in neither.", "Only a few kinds of bond are examined in naming a mode's motion, so it may also stretch others.", "The lines are at their harmonic, transverse frequencies. Stability away from Γ wasn't calculated. Intensities are areas, averaged over directions and for a mole of the formula as it's written. A relative one has the largest as 100, and is null where symmetry forbids the line. Brackets give the direction of the field that is absorbed. Only the main shares of the kinetic energy are given.", "The remaining notes are on the crystal's structure and ground state.", "Nd is calculated as trivalent, with its 4f electrons held in the core, so their moment and levels are left out. Its PAW file is pslibrary's, regenerated with an added f projector that was set by agreement with VASP.", "The gap in r²SCAN+rVV10 is usually too narrow, but the 4f levels that are left out, above all Pr's and Tb's, can really lie inside a wide gap, and make the real one narrower still."], "caution": "Some of these results are doubtful; see the notes after them.", "structure": {"cell": {"a": 7.217, "b": 22.469, "c": 6.832}, "sites": [["Nd", "4c", 0.046, 0.25, 0.0556], ["Nd", "8d", 0.1202, 0.1028, 0.4457], ["S", "8d", 0.1667, 0.6741, 0.694], ["Br", "4c", 0.1685, 0.25, 0.6332], ["Br", "8d", 0.0191, 0.6192, 0.1482], ["Br", "8d", 0.182, 0.5197, 0.6641]], "relaxed_in": "r²SCAN+rVV10", "starting_structure": "a calculated one from the Materials Project"}, "values": {"infrared_active_lines": 43, "strongest_line_cm-1": 238, "its_intensity_km_per_mol": 645, "total_intensity_km_per_mol": 2594, "highest_polar_longitudinal_frequency_cm-1": 325, "lines": [{"frequency_cm-1": 13, "symmetry": "Au", "relative_intensity": null, "raman_active": false, "kinetic_energy": "Br 58%, Nd 41%"}, {"frequency_cm-1": 28, "symmetry": "B2g", "relative_intensity": null, "raman_active": true, "kinetic_energy": "Nd 54%, Br 35%"}, {"frequency_cm-1": 28, "symmetry": "Ag", "relative_intensity": null, "raman_active": true, "kinetic_energy": "Nd 56%, Br 35%"}, {"frequency_cm-1": 30, "symmetry": "B2u (∥ b)", "relative_intensity": 4, "raman_active": false, "kinetic_energy": "Br 73%, Nd 25%"}, {"frequency_cm-1": 36, "symmetry": "B1g", "relative_intensity": null, "raman_active": true, "kinetic_energy": "Br 88%"}, {"frequency_cm-1": 40, "symmetry": "B3g", "relative_intensity": null, "raman_active": true, "kinetic_energy": "Nd 58%, Br 41%"}, {"frequency_cm-1": 41, "symmetry": "Ag", "relative_intensity": null, "raman_active": true, "kinetic_energy": "Br 99%"}, {"frequency_cm-1": 42, "symmetry": "B1g", "relative_intensity": null, "raman_active": true, "kinetic_energy": "Br 95%"}, {"frequency_cm-1": 44, "symmetry": "B2u (∥ b)", "relative_intensity": 5, "raman_active": false, "kinetic_energy": "Br 52%, Nd 44%"}, {"frequency_cm-1": 45, "symmetry": "B1u (∥ c)", "relative_intensity": 0, "raman_active": false, "kinetic_energy": "Br 65%, Nd 31%"}, {"frequency_cm-1": 53, "symmetry": "B3u (∥ a)", "relative_intensity": 0, "raman_active": false, "kinetic_energy": "Br 53%, Nd 44%"}, {"frequency_cm-1": 53, "symmetry": "Au", "relative_intensity": null, "raman_active": false, "kinetic_energy": "Br 61%, Nd 33%"}, {"frequency_cm-1": 57, "symmetry": "B1g", "relative_intensity": null, "raman_active": true, "kinetic_energy": "Nd 56%, Br 36%"}, {"frequency_cm-1": 61, "symmetry": "B3g", "relative_intensity": null, "raman_active": true, "kinetic_energy": "Br 58%, Nd 33%"}, {"frequency_cm-1": 63, "symmetry": "Au", "relative_intensity": null, "raman_active": false, "kinetic_energy": "Br 74%, Nd 22%"}, {"frequency_cm-1": 64, "symmetry": "B2g", "relative_intensity": null, "raman_active": true, "kinetic_energy": "Br 77%, Nd 22%"}, {"frequency_cm-1": 64, "symmetry": "B3u (∥ a)", "relative_intensity": 1, "raman_active": false, "kinetic_energy": "Br 66%, Nd 30%"}, {"frequency_cm-1": 65, "symmetry": "B1g", "relative_intensity": null, "raman_active": true, "kinetic_energy": "Nd 68%, Br 20%"}, {"frequency_cm-1": 66, "symmetry": "B2g", "relative_intensity": null, "raman_active": true, "kinetic_energy": "Nd 61%, Br 39%"}, {"frequency_cm-1": 71, "symmetry": "Ag", "relative_intensity": null, "raman_active": true, "kinetic_energy": "Br 63%, Nd 36%"}, {"frequency_cm-1": 71, "symmetry": "B1u (∥ c)", "relative_intensity": 3, "raman_active": false, "kinetic_energy": "Br 54%, Nd 46%"}, {"frequency_cm-1": 72, "symmetry": "B1u (∥ c)", "relative_intensity": 0, "raman_active": false, "kinetic_energy": "Br 87%"}, {"frequency_cm-1": 73, "symmetry": "B3u (∥ a)", "relative_intensity": 2, "raman_active": false, "kinetic_energy": "Br 67%, Nd 33%"}, {"frequency_cm-1": 74, "symmetry": "B3g", "relative_intensity": null, "raman_active": true, "kinetic_energy": "Br 96%"}, {"frequency_cm-1": 76, "symmetry": "Ag", "relative_intensity": null, "raman_active": true, "kinetic_energy": "Br 74%, Nd 25%"}, {"frequency_cm-1": 79, "symmetry": "B2u (∥ b)", "relative_intensity": 2, "raman_active": false, "kinetic_energy": "Br 85%"}, {"frequency_cm-1": 81, "symmetry": "Ag", "relative_intensity": null, "raman_active": true, "kinetic_energy": "Nd 71%, Br 23%"}, {"frequency_cm-1": 81, "symmetry": "B2g", "relative_intensity": null, "raman_active": true, "kinetic_energy": "Br 52%, Nd 46%"}, {"frequency_cm-1": 82, "symmetry": "B1g", "relative_intensity": null, "raman_active": true, "kinetic_energy": "Br 73%, Nd 24%"}, {"frequency_cm-1": 83, "symmetry": "Au", "relative_intensity": null, "raman_active": false, "kinetic_energy": "Nd 49%, Br 48%"}, {"frequency_cm-1": 83, "symmetry": "B3g", "relative_intensity": null, "raman_active": true, "kinetic_energy": "Nd 60%, Br 38%"}, {"frequency_cm-1": 84, "symmetry": "B3u (∥ a)", "relative_intensity": 0, "raman_active": false, "kinetic_energy": "Br 51%, Nd 45%"}, {"frequency_cm-1": 85, "symmetry": "B1u (∥ c)", "relative_intensity": 0, "raman_active": false, "kinetic_energy": "Nd 66%, Br 32%"}, {"frequency_cm-1": 86, "symmetry": "B2u (∥ b)", "relative_intensity": 5, "raman_active": false, "kinetic_energy": "Br 68%, Nd 30%"}, {"frequency_cm-1": 87, "symmetry": "B3u (∥ a)", "relative_intensity": 0, "raman_active": false, "kinetic_energy": "Br 79%, Nd 20%"}, {"frequency_cm-1": 88, "symmetry": "Au", "relative_intensity": null, "raman_active": false, "kinetic_energy": "Br 73%, Nd 26%"}, {"frequency_cm-1": 88, "symmetry": "B3g", "relative_intensity": null, "raman_active": true, "kinetic_energy": "Nd 73%, Br 24%"}, {"frequency_cm-1": 90, "symmetry": "Ag", "relative_intensity": null, "raman_active": true, "kinetic_energy": "Br 61%, Nd 35%"}, {"frequency_cm-1": 92, "symmetry": "B2g", "relative_intensity": null, "raman_active": true, "kinetic_energy": "Nd 62%, Br 36%"}, {"frequency_cm-1": 92, "symmetry": "B1u (∥ c)", "relative_intensity": 0, "raman_active": false, "kinetic_energy": "Br 63%, Nd 35%"}, {"frequency_cm-1": 93, "symmetry": "Au", "relative_intensity": null, "raman_active": false, "kinetic_energy": "Nd 49%, Br 48%", "motion": "stretches Nd–Br"}, {"frequency_cm-1": 96, "symmetry": "Au", "relative_intensity": null, "raman_active": false, "kinetic_energy": "Br 57%, Nd 42%"}, {"frequency_cm-1": 96, "symmetry": "B2g", "relative_intensity": null, "raman_active": true, "kinetic_energy": "Br 89%"}, {"frequency_cm-1": 97, "symmetry": "Ag", "relative_intensity": null, "raman_active": true, "kinetic_energy": "Br 53%, Nd 45%"}, {"frequency_cm-1": 97, "symmetry": "B3g", "relative_intensity": null, "raman_active": true, "kinetic_energy": "Br 63%, Nd 37%"}, {"frequency_cm-1": 99, "symmetry": "B3u (∥ a)", "relative_intensity": 0, "raman_active": false, "kinetic_energy": "Nd 55%, Br 41%"}, {"frequency_cm-1": 99, "symmetry": "B1u (∥ c)", "relative_intensity": 12, "raman_active": false, "kinetic_energy": "Br 72%, Nd 28%"}, {"frequency_cm-1": 102, "symmetry": "B2g", "relative_intensity": null, "raman_active": true, "kinetic_energy": "Br 78%, Nd 22%"}, {"frequency_cm-1": 103, "symmetry": "B2u (∥ b)", "relative_intensity": 2, "raman_active": false, "kinetic_energy": "Br 55%, Nd 43%", "motion": "stretches Nd–Br"}, {"frequency_cm-1": 103, "symmetry": "B3g", "relative_intensity": null, "raman_active": true, "kinetic_energy": "Br 91%"}, {"frequency_cm-1": 104, "symmetry": "Ag", "relative_intensity": null, "raman_active": true, "kinetic_energy": "Br 55%, Nd 43%", "motion": "stretches Nd–Br"}, {"frequency_cm-1": 106, "symmetry": "B1g", "relative_intensity": null, "raman_active": true, "kinetic_energy": "Br 53%, Nd 46%"}, {"frequency_cm-1": 111, "symmetry": "B2g", "relative_intensity": null, "raman_active": true, "kinetic_energy": "Nd 61%, Br 36%"}, {"frequency_cm-1": 112, "symmetry": "B3u (∥ a)", "relative_intensity": 6, "raman_active": false, "kinetic_energy": "Br 72%, Nd 28%", "motion": "stretches Nd–Br"}, {"frequency_cm-1": 113, "symmetry": "B1g", "relative_intensity": null, "raman_active": true, "kinetic_energy": "Br 84%, Nd 15%"}, {"frequency_cm-1": 113, "symmetry": "B1u (∥ c)", "relative_intensity": 4, "raman_active": false, "kinetic_energy": "Br 72%, Nd 28%", "motion": "stretches Nd–Br"}, {"frequency_cm-1": 114, "symmetry": "Au", "relative_intensity": null, "raman_active": false, "kinetic_energy": "Br 93%", "motion": "stretches Nd–Br"}, {"frequency_cm-1": 117, "symmetry": "B1u (∥ c)", "relative_intensity": 2, "raman_active": false, "kinetic_energy": "Br 50%, Nd 47%", "motion": "stretches Nd–Br"}, {"frequency_cm-1": 120, "symmetry": "B2u (∥ b)", "relative_intensity": 3, "raman_active": false, "kinetic_energy": "Br 84%, Nd 15%", "motion": "stretches Nd–Br"}, {"frequency_cm-1": 121, "symmetry": "B3g", "relative_intensity": null, "raman_active": true, "kinetic_energy": "Br 78%, Nd 21%"}, {"frequency_cm-1": 122, "symmetry": "B2u (∥ b)", "relative_intensity": 4, "raman_active": false, "kinetic_energy": "Br 69%, Nd 30%"}, {"frequency_cm-1": 122, "symmetry": "B3u (∥ a)", "relative_intensity": 6, "raman_active": false, "kinetic_energy": "Br 71%, Nd 28%", "motion": "stretches Nd–Br"}, {"frequency_cm-1": 127, "symmetry": "B1g", "relative_intensity": null, "raman_active": true, "kinetic_energy": "Br 92%", "motion": "stretches Nd–Br"}, {"frequency_cm-1": 127, "symmetry": "B2g", "relative_intensity": null, "raman_active": true, "kinetic_energy": "Br 86%", "motion": "stretches Nd–Br"}, {"frequency_cm-1": 128, "symmetry": "Ag", "relative_intensity": null, "raman_active": true, "kinetic_energy": "Br 95%", "motion": "stretches Nd–Br"}, {"frequency_cm-1": 129, "symmetry": "Au", "relative_intensity": null, "raman_active": false, "kinetic_energy": "Nd 56%, Br 44%", "motion": "stretches Nd–Br"}, {"frequency_cm-1": 133, "symmetry": "Ag", "relative_intensity": null, "raman_active": true, "kinetic_energy": "Nd 60%, Br 35%", "motion": "stretches Nd–Br"}, {"frequency_cm-1": 134, "symmetry": "B2u (∥ b)", "relative_intensity": 4, "raman_active": false, "kinetic_energy": "Br 49%, Nd 47%", "motion": "stretches Nd–Br"}, {"frequency_cm-1": 137, "symmetry": "B3u (∥ a)", "relative_intensity": 0, "raman_active": false, "kinetic_energy": "Br 64%, Nd 29%", "motion": "stretches Nd–Br"}, {"frequency_cm-1": 138, "symmetry": "B1g", "relative_intensity": null, "raman_active": true, "kinetic_energy": "Nd 81%, Br 17%", "motion": "stretches Nd–Br"}, {"frequency_cm-1": 139, "symmetry": "B1u (∥ c)", "relative_intensity": 3, "raman_active": false, "kinetic_energy": "Br 62%, Nd 37%", "motion": "stretches Nd–Br"}, {"frequency_cm-1": 139, "symmetry": "B3g", "relative_intensity": null, "raman_active": true, "kinetic_energy": "Nd 57%, Br 36%", "motion": "stretches Nd–Br"}, {"frequency_cm-1": 140, "symmetry": "Ag", "relative_intensity": null, "raman_active": true, "kinetic_energy": "Br 77%, Nd 21%", "motion": "stretches Nd–Br"}, {"frequency_cm-1": 141, "symmetry": "B3u (∥ a)", "relative_intensity": 20, "raman_active": false, "kinetic_energy": "Br 78%, Nd 21%", "motion": "stretches Nd–Br"}, {"frequency_cm-1": 146, "symmetry": "B1g", "relative_intensity": null, "raman_active": true, "kinetic_energy": "Br 76%, Nd 18%", "motion": "stretches Nd–Br"}, {"frequency_cm-1": 148, "symmetry": "B2u (∥ b)", "relative_intensity": 2, "raman_active": false, "kinetic_energy": "Br 58%, Nd 39%", "motion": "stretches Nd–Br"}, {"frequency_cm-1": 149, "symmetry": "Ag", "relative_intensity": null, "raman_active": true, "kinetic_energy": "Br 61%, Nd 34%", "motion": "stretches Nd–Br"}, {"frequency_cm-1": 151, "symmetry": "B2g", "relative_intensity": null, "raman_active": true, "kinetic_energy": "Br 50%, Nd 49%", "motion": "stretches Nd–Br"}, {"frequency_cm-1": 153, "symmetry": "Au", "relative_intensity": null, "raman_active": false, "kinetic_energy": "Br 55%, Nd 41%", "motion": "stretches Nd–Br"}, {"frequency_cm-1": 154, "symmetry": "B3u (∥ a)", "relative_intensity": 9, "raman_active": false, "kinetic_energy": "Nd 52%, Br 45%", "motion": "stretches Nd–Br"}, {"frequency_cm-1": 155, "symmetry": "B1u (∥ c)", "relative_intensity": 30, "raman_active": false, "kinetic_energy": "Br 79%, Nd 20%", "motion": "stretches Nd–Br"}, {"frequency_cm-1": 156, "symmetry": "B2g", "relative_intensity": null, "raman_active": true, "kinetic_energy": "Br 73%, Nd 26%", "motion": "stretches Nd–Br"}, {"frequency_cm-1": 157, "symmetry": "B2u (∥ b)", "relative_intensity": 38, "raman_active": false, "kinetic_energy": "Br 52%, Nd 42%", "motion": "stretches Nd–Br"}, {"frequency_cm-1": 159, "symmetry": "B3g", "relative_intensity": null, "raman_active": true, "kinetic_energy": "Br 86%", "motion": "stretches Nd–Br"}, {"frequency_cm-1": 162, "symmetry": "B2g", "relative_intensity": null, "raman_active": true, "kinetic_energy": "Br 64%, Nd 35%", "motion": "stretches Nd–Br"}, {"frequency_cm-1": 162, "symmetry": "B1u (∥ c)", "relative_intensity": 2, "raman_active": false, "kinetic_energy": "Nd 74%, Br 25%", "motion": "stretches Nd–Br"}, {"frequency_cm-1": 163, "symmetry": "Au", "relative_intensity": null, "raman_active": false, "kinetic_energy": "Br 75%, Nd 21%", "motion": "stretches Nd–Br"}, {"frequency_cm-1": 163, "symmetry": "B1g", "relative_intensity": null, "raman_active": true, "kinetic_energy": "Br 61%, Nd 39%", "motion": "stretches Nd–Br"}, {"frequency_cm-1": 164, "symmetry": "B3g", "relative_intensity": null, "raman_active": true, "kinetic_energy": "Br 74%, Nd 22%", "motion": "stretches Nd–Br"}, {"frequency_cm-1": 164, "symmetry": "B1u (∥ c)", "relative_intensity": 20, "raman_active": false, "kinetic_energy": "Br 84%", "motion": "stretches Nd–Br"}, {"frequency_cm-1": 164, "symmetry": "Ag", "relative_intensity": null, "raman_active": true, "kinetic_energy": "Br 59%, Nd 40%", "motion": "stretches Nd–Br"}, {"frequency_cm-1": 165, "symmetry": "B2g", "relative_intensity": null, "raman_active": true, "kinetic_energy": "Br 74%, Nd 24%", "motion": "stretches Nd–Br"}, {"frequency_cm-1": 183, "symmetry": "B3u (∥ a)", "relative_intensity": 0, "raman_active": false, "kinetic_energy": "Br 61%, Nd 37%", "motion": "stretches Nd–Br"}, {"frequency_cm-1": 216, "symmetry": "B2u (∥ b)", "relative_intensity": 0, "raman_active": false, "kinetic_energy": "S 92%", "motion": "stretches Nd–S"}, {"frequency_cm-1": 216, "symmetry": "B1g", "relative_intensity": null, "raman_active": true, "kinetic_energy": "S 93%", "motion": "stretches Nd–S"}, {"frequency_cm-1": 220, "symmetry": "Au", "relative_intensity": null, "raman_active": false, "kinetic_energy": "S 87%", "motion": "stretches Nd–S"}, {"frequency_cm-1": 220, "symmetry": "B3g", "relative_intensity": null, "raman_active": true, "kinetic_energy": "S 88%", "motion": "stretches Nd–S"}, {"frequency_cm-1": 221, "symmetry": "Ag", "relative_intensity": null, "raman_active": true, "kinetic_energy": "S 82%", "motion": "stretches Nd–S"}, {"frequency_cm-1": 221, "symmetry": "B3u (∥ a)", "relative_intensity": 9, "raman_active": false, "kinetic_energy": "S 82%", "motion": "stretches Nd–S"}, {"frequency_cm-1": 226, "symmetry": "B2u (∥ b)", "relative_intensity": 3, "raman_active": false, "kinetic_energy": "S 88%", "motion": "stretches Nd–S"}, {"frequency_cm-1": 228, "symmetry": "B1g", "relative_intensity": null, "raman_active": true, "kinetic_energy": "S 89%", "motion": "stretches Nd–S"}, {"frequency_cm-1": 234, "symmetry": "Au", "relative_intensity": null, "raman_active": false, "kinetic_energy": "S 90%", "motion": "stretches Nd–S"}, {"frequency_cm-1": 234, "symmetry": "B3g", "relative_intensity": null, "raman_active": true, "kinetic_energy": "S 87%", "motion": "stretches Nd–S"}, {"frequency_cm-1": 238, "symmetry": "B3u (∥ a)", "relative_intensity": 100, "raman_active": false, "kinetic_energy": "S 88%", "motion": "stretches Nd–S"}, {"frequency_cm-1": 238, "symmetry": "Ag", "relative_intensity": null, "raman_active": true, "kinetic_energy": "S 88%", "motion": "stretches Nd–S"}, {"frequency_cm-1": 243, "symmetry": "B1u (∥ c)", "relative_intensity": 29, "raman_active": false, "kinetic_energy": "S 87%", "motion": "stretches Nd–S"}, {"frequency_cm-1": 244, "symmetry": "B2g", "relative_intensity": null, "raman_active": true, "kinetic_energy": "S 87%", "motion": "stretches Nd–S"}, {"frequency_cm-1": 269, "symmetry": "B2g", "relative_intensity": null, "raman_active": true, "kinetic_energy": "S 93%", "motion": "stretches Nd–S"}, {"frequency_cm-1": 269, "symmetry": "B1u (∥ c)", "relative_intensity": 1, "raman_active": false, "kinetic_energy": "S 94%", "motion": "stretches Nd–S"}, {"frequency_cm-1": 270, "symmetry": "B2u (∥ b)", "relative_intensity": 54, "raman_active": false, "kinetic_energy": "S 86%", "motion": "stretches Nd–S"}, {"frequency_cm-1": 290, "symmetry": "Au", "relative_intensity": null, "raman_active": false, "kinetic_energy": "S 96%", "motion": "stretches Nd–S"}, {"frequency_cm-1": 291, "symmetry": "B3g", "relative_intensity": null, "raman_active": true, "kinetic_energy": "S 96%", "motion": "stretches Nd–S"}, {"frequency_cm-1": 299, "symmetry": "B1g", "relative_intensity": null, "raman_active": true, "kinetic_energy": "S 83%, Nd 16%", "motion": "stretches Nd–S"}, {"frequency_cm-1": 307, "symmetry": "B1u (∥ c)", "relative_intensity": 0, "raman_active": false, "kinetic_energy": "S 97%", "motion": "stretches Nd–S"}, {"frequency_cm-1": 307, "symmetry": "B2g", "relative_intensity": null, "raman_active": true, "kinetic_energy": "S 97%", "motion": "stretches Nd–S"}, {"frequency_cm-1": 312, "symmetry": "B3u (∥ a)", "relative_intensity": 13, "raman_active": false, "kinetic_energy": "S 93%", "motion": "stretches Nd–S"}, {"frequency_cm-1": 312, "symmetry": "Ag", "relative_intensity": null, "raman_active": true, "kinetic_energy": "S 92%", "motion": "stretches Nd–S"}]}, "ground_state": {"method": "r²SCAN+rVV10", "program": "our DFT code", "energy_above_hull_meV_per_atom": 0, "magnetic_order_without_4f_moments": "none"}, "notes_on_the_results": {"notes": ["The Born charges, as means over directions and each element's atoms, are 4.03 for Nd, −2.42 for S and −1.45 for Br. A line's dipole needn't follow from the mean Born charges, since their principal values run from −3.19 to −1.84 for S and from −2.40 to −0.51 for Br.", "The lowest vibration at Γ, at 13 cm⁻¹, is too near zero to tell whether the crystal would distort."]}, "run_times": {"this_property": ["Our DFT code, r²SCAN+rVV10 finite-difference Γ-point phonons with their ground state (40 atoms, 12 k-points): 53 min on 16 vCPUs (Intel Xeon).", "Our DFT code, r²SCAN DFPT permittivity and Born charges with their ground state (40 atoms, 12 k-points, 72-point k-mesh for the field's response in a reduced basis): 7.9 min on 16 vCPUs (Intel Xeon).", "Together these used 16 vCPU-hours."]}}